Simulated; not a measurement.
{"material": "Hf₂Ga₃ on GaN(000-1)", "family": "contacts to nitride semiconductors", "design": {"semiconductor": "GaN", "face": "(000-1)", "contact": "Hf2Ga3"}, "name": "Hf₂Ga₃ on GaN(000-1)", "semiconductor": "GaN", "semiconductor_face": "(000-1)", "contact": "Hf2Ga3", "contact_structure": "relaxed from COD 1522706", "contact_space_group": "Fdd2", "spin": "none, so any magnetic order is left out", "terminating_element": null, "segregated_element": null, "method": "Periodic cells of alternating semiconductor and contact, each with two interfaces and its own orientation of the contact, which takes the strain. The learned potential PET-MAD chose each cell's endings and arrangement. Our DFT code then relaxed all but the semiconductor's middle in r²SCAN (PAW, 480 eV). A barrier joins r²SCAN's Fermi level to the bulk's HSE06 band edges through the electrostatic potential in that middle, with spin–orbit coupling in the valence edge. It is the named face's, and the interface energy is the mean of that face's and the opposite one's. The interface energy is against the bulk semiconductor and the strained contact, whose strain energy is the learned potential's, at the chemical potentials given, which are in the middle of any range that is left free, and against the pure element for any added atoms. That with no reservoir has each cell at the potentials that favour it least, of those that the two crystals allow. A relaxation has settled once its forces are under 0.12 eV/Å and the next step promises under 0.03 eV, or once they are under 0.35 eV/Å and two steps have gained under 0.03 eV.", "check_against_measurements": {"summary": "This method failed its comparison with measurements on such contacts. Against published electron barriers of 13 contacts on GaN and AlN, it was 1.16 eV off (root mean square), though studies of n-type and p-type layers differ by more than that among themselves. Within one study, the difference between two contacts was 1.00 eV off, which is worse than the 0.42 eV of predicting none. AlGaN₂, BN, most compounds and interface energies are unchecked. That comparison came before the search was made to favour stoichiometric faces, and a rerun of most of its cases was still worse than predicting none. The calculated gaps of GaN and AlN are 3.15 and 5.61 eV, against a measured 3.43 (Liu et al., MRS Proceedings) and 6.02 (Physical Review B 82, 075208, 2010). So these values are this method's, and aren't known to be a real contact's.", "properties": {}}, "notes": ["with one cell, the barrier is that of the arrangement found, and another search could give a different one", "on this polar face the barrier is rough, as the potential's slope in the semiconductor's middle is followed in a straight line to the face", "every interface is clean and at 0 K; the search lets the outer 3 to 4 Å of each crystal mix, which for a reactive metal can take up most or all of the contact, as that may be only 11 Å thick", "the search is short and can miss the lowest arrangement, and the barriers have no image lowering or band bending", "the k-mesh is shifted to leave out the zone's centre, so states at a band's very edge aren't sampled; a negative barrier means that the Fermi level lies in the band, and its size is rough", "VASP supplied the band edges' small steps from the k-mesh to the true extrema, and the spin–orbit shift", "in choosing the cells, any more or less N than a stoichiometric face has was priced at whichever end of the semiconductor's range of chemical potentials favours it least", "the search could add or remove outer atoms, so the element that meets the contact needn't be the one that usually ends this face"], "electron_barrier_eV": 0.95, "hole_barrier_eV": 2.2, "hse06_band_gap_eV": 3.15, "interface_energy_J_per_m2": 0.53, "interface_energy_with_no_reservoir_J_per_m2": 0.95, "values_are": "means over the cells", "cells_without_a_result": 0, "barrier_standard_error_eV": 0.27, "barrier_standard_error_is": "from the 0.27 eV by which such a contact's cells usually scatter", "chemical_potentials_against_the_elements_eV": {"Ga": -0.47, "N": -0.84, "Hf": -0.7}, "cells": [{"contact_face": "(010)", "contact_strains_percent": [2.1, 1.4], "area_angstrom2": 26.4, "formula": "Ga39Hf10N27", "electron_barrier_eV": 0.95, "hole_barrier_eV": 2.2, "interface_energy_J_per_m2": 0.53, "rough_electron_barrier_at_the_opposite_face_eV": 0.51, "k_mesh": [6, 6, 1], "largest_force_eV_per_angstrom": 0.084, "relaxation_settled": true, "thickest_mixed_layer_angstrom": 0.0, "contact_atoms": 25, "contact_atoms_over_3.6_angstrom_from_the_semiconductors": 17, "structure_from_the_learned_potential": {"lattice_angstrom": [[4.783, 2.761, 0.0], [-4.783, 2.761, 0.0], [-0.468, -1.008, 38.832]], "species": ["Ga", "Ga", "Hf", "Ga", "Hf", "N", "N", "N", "N", "Ga", "Ga", "Ga", "N", "N", "Ga", "Ga", "Ga", "N", "N", "N", "Ga", "Ga", "Ga", "N", "N", "N", "Ga", "Ga", "Ga", "N", "N", "N", "Ga", "Ga", "Ga", "N", "N", "N", "Ga", "Ga", "Ga", "N", "N", "N", "Ga", "Ga", "Ga", "N", "N", "N", "Ga", "Ga", "Ga", "N", "N", "N", "Ga", "Ga", "Hf", "Ga", "Hf", "Ga", "Ga", "Hf", "Ga", "Hf", "Ga", "Ga", "Hf", "Ga", "Hf", "Ga", "Ga", "Hf", "Ga", "Hf"], "cartesian_positions_angstrom": [[-0.766, 1.493, -13.11], [-0.874, 4.212, -13.007], [1.629, 2.775, -11.235], [-1.655, 2.772, -10.86], [0.042, 0.007, -10.714], [1.661, 1.038, -10.008], [0.039, 3.563, -10.077], [3.094, 3.689, -10.055], [-0.003, 5.512, -7.529], [0.011, 3.637, -8.095], [1.617, 0.948, -8.053], [3.153, 3.682, -8.076], [-1.591, 2.754, -7.468], [1.591, 2.764, -7.429], [-1.591, 2.761, -5.495], [0.001, -0.002, -5.52], [1.594, 2.765, -5.476], [-3.191, 3.677, -4.888], [3.196, 3.68, -4.884], [-0.003, 3.688, -4.882], [-3.188, 3.682, -2.917], [3.188, 3.682, -2.917], [0.0, 3.682, -2.917], [-1.594, 2.761, -2.277], [0.0, 0.0, -2.277], [1.594, 2.761, -2.277], [-1.594, 2.761, -0.32], [0.0, 0.0, -0.32], [1.594, 2.761, -0.32], [-3.188, 3.682, 0.32], [3.188, 3.682, 0.32], [0.0, 3.682, 0.32], [-3.188, 3.682, 2.277], [3.188, 3.682, 2.277], [0.0, 3.682, 2.277], [-1.594, 2.761, 2.917], [0.0, 0.0, 2.917], [1.594, 2.761, 2.917], [-1.593, 2.764, 4.865], [-0.001, 0.002, 4.864], [1.595, 2.767, 4.863], [-3.19, 3.686, 5.503], [3.188, 3.684, 5.517], [0.001, 3.683, 5.516], [1.592, 0.929, 7.439], [0.002, 3.686, 7.46], [3.187, 3.683, 7.462], [-1.607, 2.771, 8.095], [-4.771, 2.771, 8.105], [1.592, 2.754, 8.118], [-1.608, 2.771, 10.025], [-4.772, 2.767, 10.044], [1.591, 2.771, 10.063], [-0.012, 3.693, 10.644], [-1.59, 0.925, 10.635], [-3.185, 3.687, 10.826], [-0.275, 3.478, 12.588], [-1.264, 1.06, 12.57], [-3.22, 3.83, 12.926], [1.675, 3.874, 14.173], [-0.823, 4.957, 14.871], [-0.705, 2.144, 15.601], [-3.073, 3.374, 15.82], [1.642, 3.416, 16.894], [-0.43, 0.338, 17.525], [-1.429, 3.281, 18.166], [1.006, 1.903, 19.159], [1.013, 4.672, 19.348], [3.364, 3.262, 20.244], [-0.589, 3.123, 20.84], [-3.245, 3.435, 21.68], [1.58, 3.428, 22.501], [-0.794, 4.818, 22.816], [-0.871, 2.051, 23.381], [1.645, 1.671, 24.474], [1.078, 4.501, 25.118]]}, "structure_relaxed_in_r2scan": {"lattice_angstrom": [[4.783, 2.761, 0.0], [-4.783, 2.761, 0.0], [-0.464, -1.116, 38.775]], "species": ["Ga", "Ga", "Hf", "Ga", "Hf", "N", "N", "N", "N", "Ga", "Ga", "Ga", "N", "N", "Ga", "Ga", "Ga", "N", "N", "N", "Ga", "Ga", "Ga", "N", "N", "N", "Ga", "Ga", "Ga", "N", "N", "N", "Ga", "Ga", "Ga", "N", "N", "N", "Ga", "Ga", "Ga", "N", "N", "N", "Ga", "Ga", "Ga", "N", "N", "N", "Ga", "Ga", "Ga", "N", "N", "N", "Ga", "Ga", "Hf", "Ga", "Hf", "Ga", "Ga", "Hf", "Ga", "Hf", "Ga", "Ga", "Hf", "Ga", "Hf", "Ga", "Ga", "Hf", "Ga", "Hf"], "cartesian_positions_angstrom": [[-0.759, 1.444, -13.165], [-0.874, 4.187, -12.95], [1.657, 2.818, -11.27], [-1.678, 2.791, -10.876], [0.051, -0.003, -10.714], [1.66, 1.055, -10.01], [0.045, 3.555, -10.055], [3.1, 3.701, -10.047], [-0.001, 5.515, -7.518], [0.01, 3.634, -8.11], [1.618, 0.954, -8.079], [3.153, 3.686, -8.098], [-1.594, 2.757, -7.458], [1.595, 2.767, -7.42], [-1.593, 2.759, -5.503], [-0.001, -0.004, -5.531], [1.594, 2.763, -5.484], [-3.193, 3.675, -4.876], [3.196, 3.68, -4.873], [-0.003, 3.686, -4.873], [-3.188, 3.682, -2.917], [3.188, 3.682, -2.917], [0.0, 3.682, -2.917], [-1.594, 2.761, -2.277], [0.0, 0.0, -2.277], [1.594, 2.761, -2.277], [-1.594, 2.761, -0.32], [0.0, 0.0, -0.32], [1.594, 2.761, -0.32], [-3.188, 3.682, 0.32], [3.188, 3.682, 0.32], [0.0, 3.682, 0.32], [-3.188, 3.682, 2.277], [3.188, 3.682, 2.277], [0.0, 3.682, 2.277], [-1.594, 2.761, 2.917], [0.0, 0.0, 2.917], [1.594, 2.761, 2.917], [-1.592, 2.767, 4.872], [-0.001, 0.005, 4.871], [1.595, 2.771, 4.869], [-3.188, 3.691, 5.495], [3.189, 3.688, 5.513], [0.002, 3.688, 5.513], [1.594, 0.939, 7.44], [0.004, 3.694, 7.47], [3.188, 3.691, 7.472], [-1.606, 2.781, 8.086], [-4.766, 2.782, 8.093], [1.594, 2.763, 8.11], [-1.611, 2.783, 10.033], [-4.766, 2.783, 10.047], [1.591, 2.779, 10.075], [-0.012, 3.709, 10.63], [-1.587, 0.936, 10.623], [-3.178, 3.702, 10.823], [-0.308, 3.517, 12.579], [-1.234, 1.038, 12.569], [-3.255, 3.874, 12.951], [1.682, 3.919, 14.137], [-0.839, 4.923, 14.884], [-0.744, 2.121, 15.586], [-3.087, 3.349, 15.802], [1.616, 3.382, 16.866], [-0.435, 0.33, 17.518], [-1.454, 3.267, 18.148], [0.997, 1.871, 19.138], [0.995, 4.648, 19.317], [3.346, 3.274, 20.247], [-0.55, 3.12, 20.814], [-3.22, 3.403, 21.651], [1.584, 3.384, 22.481], [-0.799, 4.8, 22.852], [-0.882, 2.048, 23.341], [1.619, 1.504, 24.428], [1.1, 4.33, 25.122]]}}], "notes_on_the_results": {"notes": ["the search could add or remove atoms at the chemical potentials given, as if from a reservoir, and the interface energy includes what that gained; had the two crystals been their only source, with pure elements left over, the same cells would give 0.95 J/m², or less if those elements reacted in turn"]}, "run_times": ["structure search with the learned potential PET-MAD (76 atoms): 659 s on 16 vCPUs (AMD EPYC).", "r²SCAN relaxation in our DFT code (76 atoms): 288 s on 16 vCPUs (AMD EPYC).", "r²SCAN single point in our DFT code (76 atoms): 384 s on 16 vCPUs (AMD EPYC)."]}